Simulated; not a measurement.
{"formula": "Ba2SrGa2As4", "space_group": "C2/m", "property": "Bader charges", "method": {"name": "r²SCAN+rVV10, with Bader's analysis of the density", "program": "our DFT code", "known_error": "In our tests on over 100 crystals, our DFT code's and VASP's mean charges of an element differed by 0.01 e in the median, and by about 0.3 e at most, in perchlorates, where our DFT code's match a calculation with all the electrons."}, "notes": ["Sites are numbered by element in the order of the structure's list, and are given only where an element's atoms differ by 0.05 e or more.", "A Bader charge is not an oxidation state: in a salt it's usually smaller, and in an alloy it also counts how the atoms share the space.", "Our own script averages the atoms' charges, and gives any maximum of the density on a bond between two like atoms of a non-metal or metalloid to those atoms."], "caution": "The crystal's structure or ground state is in some doubt; see the notes after the results.", "structure": {"cell": {"a": 16.206, "b": 4.212, "c": 7.814, "beta": 110.04}, "sites": [["Ba", "4i", 0.1275, 0, 0.5511], ["Sr", "2a", 0, 0, 0], ["Ga", "4i", 0.3325, 0, 0.0261], ["As", "4i", 0.2122, 0, 0.1787], ["As", "4i", 0.4736, 0, 0.2663]], "relaxed_in": "r²SCAN+rVV10", "starting_structure": "a calculated one from the Alexandria database"}, "values": {"mean_charges_e": {"Ba": 1.33, "Sr": 1.4, "Ga": 0.59, "As": -1.31}, "charges_of_unlike_sites_e": {"As1": -1.2, "As2": -1.42}, "mean_basin_volumes_Å3": {"Ba": 29.1, "Sr": 18.8, "Ga": 17.2, "As": 34.8}}, "ground_state": {"method": "r²SCAN+rVV10", "program": "our DFT code", "energy_above_hull_meV_per_atom": 20, "magnetic_order": "none"}, "notes_on_the_results": {"notes": ["The remaining notes are on the crystal's structure and ground state.", "In r²SCAN+rVV10, a gap as narrow as this crystal's is often half the real one, or less."]}, "run_times": {"this_property": ["Our DFT code, r²SCAN+rVV10 single point with Bader charges (9 atoms, 160 k-points): 37 s on 4 vCPUs (AMD EPYC)."]}}